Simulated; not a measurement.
{"material": "amorphous SiO₂/largely crystalline HfO₂ with an oxide layer of 75% In and 25% Mg", "family": "dipole layers between amorphous silica and largely crystalline hafnia", "design": {"dopant": "Mg", "codopant": "In", "share": 75}, "added_cations_1e14_per_cm2": {"In": 5.44, "Mg": 1.81}, "method": "Learned potentials made this structure. NEP89 quenched the two films, and PET-MAD relaxed them, and then, with every mass set to 25 u, melted the middle of the stack at 5000 K, held it at 3200 K for 4.5 ps, cooled it to 1400 K in 9 ps and then to 100 K, and relaxed it. r²SCAN at 500 eV (PAW, Γ point, dipole correction) then relaxed it for up to 12 steps, towards 0.12 eV/Å. Atoms tagged 0 stayed where the potentials put them, and those tagged 2 moved as one body. The undoped stacks' and crystalline oxides' values were calculated beforehand in the DFT code, with the same PAW files. A threshold shift is the vacuum step of a blank, which is the same stack with a layer of HfO₂, less this stack's.", "check_against_measurements": "This method missed its check: for six elements, differences between mean shifts were 0.32 V off, where 0.25 was allowed and predicting no change gives 0.44. That supports a large change's direction, and not its size. The other quantities are unchecked. No measured shift was compared for In.", "limits": "There is no silicon channel, gate metal or fixed charge, and the layer was put at the interface by hand. The potentials have no explicit long-range electrostatics. PET-MAD's energies favour large dipoles more than r²SCAN's do, so it probably exaggerates differences between layers. The slab's free faces can set its gap. The melt's height is fixed by an assumed volume for each oxide, which the added thickness mostly repeats.", "note": "This is one small glass. Its step scatters from glass to glass by 0.6 to 1.2 V, depending on the layer, so only the mean of many is a prediction. A state's shares are as the DFT code divides it among the atoms, and another division would give other shares.", "zero_of_the_shifts": "The blank only adds HfO₂ to HfO₂, which should shift nothing, yet its vacuum step lies 0.26 ± 0.05 V from that of the stack with no layer, for an unknown cause. So the zero of these shifts is unsure by about that much, and those from the blank were mostly more negative than the measured ones.", "threshold_shift_of_all_cells_V": {"mean": -0.276, "standard_error": 0.065, "cells": 128, "mean_from_the_stack_with_no_layer": -0.012}, "r2SCAN": {"vacuum_step_hafnia_less_silica_eV": -0.961, "slab_gap_eV": 2.921, "highest_filled_state_shares": {"O": 0.94, "Si": 0.0, "Hf": 0.04, "Mg": 0.01, "In": 0.01}, "lowest_empty_state_shares": {"O": 0.55, "Si": 0.06, "Hf": 0.02, "Mg": 0.01, "In": 0.37}, "threshold_shift_V": -1.042, "largest_force_left_eV_per_angstrom": 0.099, "dopants": {"In": {"effective_coordination_number": 4.49, "oxygen_bond_angstrom": 2.117, "share_of_its_oxygens_on_Si": 0.48, "share_of_its_oxygens_on_Hf": 0.6}, "Mg": {"effective_coordination_number": 4.49, "oxygen_bond_angstrom": 1.996, "share_of_its_oxygens_on_Si": 0.6, "share_of_its_oxygens_on_Hf": 0.6}}, "Si_O_Si_bridges": 40, "oxygens_on_one_Si": 16, "O_O_bonds": 0}, "structure_from_the_learned_potentials": {"cell_angstrom": [10.5, 10.5, 30.0], "elements": "O O Si O Si Si Si O O O O Si O O O O O O O Si O Si O Si O Si Si O O Si O Si O O O O O Si O O Si O Si Si O O Si O O O O Si Si O O O Si O Si O O O O O O O O Si O Si Si O Hf O O Hf O Hf O O Hf O Hf O O O O O Hf Hf O O Hf O O O O Hf O O Hf O O O O O O O Hf Hf O O O O Hf O Hf O Hf Hf O O Hf Hf Hf O O Hf O O Hf O Hf O O O O Hf O Hf O O O O O Mg In O Mg In O O O O In In O O In In O O O", "tags": "0111000110110110100101010110110110111100010001011111101100011000100111012211111112222121122112112121121111221221212222211222112122222111221121211111111111111111111", "positions_angstrom": [[1.367, 3.552, 9.503], [0.527, 5.705, 11.072], [7.023, 4.681, 9.969], [4.796, 4.284, 17.161], [2.68, 0.043, 7.708], [1.785, 3.06, 8.007], [7.221, 2.867, 6.392], [5.851, 7.136, 12.879], [9.075, 9.974, 11.374], [1.906, 1.447, 7.94], [6.753, 9.192, 12.029], [4.491, 7.999, 12.633], [5.672, 4.278, 9.095], [10.094, 9.225, 14.953], [3.297, 6.864, 13.166], [3.459, 10.0, 9.054], [6.522, 1.444, 18.521], [0.466, 3.497, 7.082], [2.461, 7.602, 9.034], [0.192, 1.922, 12.384], [6.526, 1.433, 5.991], [0.704, 9.982, 14.104], [8.234, 2.994, 7.744], [7.517, 10.124, 10.997], [9.153, 5.465, 7.014], [3.391, 5.212, 12.913], [7.692, 2.46, 11.697], [6.089, 9.77, 7.225], [6.996, 1.11, 11.212], [7.194, 8.067, 13.154], [8.081, 5.749, 9.333], [0.148, 9.93, 11.186], [0.919, 3.308, 12.096], [5.876, 3.805, 6.605], [8.239, 9.909, 17.093], [0.709, 9.118, 12.567], [6.515, 5.286, 11.377], [1.426, 4.357, 10.945], [10.291, 7.312, 8.327], [7.688, 7.738, 7.802], [4.943, 3.433, 7.916], [6.741, 3.131, 12.784], [8.811, 6.591, 8.135], [9.366, 3.856, 6.862], [3.839, 0.305, 6.56], [3.905, 8.359, 11.17], [5.399, 0.698, 6.957], [2.955, 4.781, 11.402], [7.352, 5.275, 14.065], [4.827, 4.695, 13.344], [4.439, 9.154, 13.698], [1.287, 4.91, 15.079], [6.391, 4.719, 12.911], [5.242, 8.067, 9.015], [7.91, 3.387, 10.395], [0.12, 3.822, 15.43], [3.756, 8.474, 9.586], [8.5, 3.417, 5.472], [6.584, 8.789, 8.392], [7.255, 8.642, 14.646], [0.332, 6.146, 14.533], [1.533, 9.385, 7.412], [3.312, 3.668, 7.705], [7.314, 9.8, 9.441], [8.55, 7.367, 12.67], [0.505, 9.265, 9.804], [5.182, 1.82, 8.147], [2.691, 7.755, 17.594], [9.114, 2.161, 12.395], [3.186, 3.943, 17.041], [1.046, 8.33, 8.59], [0.725, 0.922, 11.212], [8.302, 9.683, 22.993], [4.804, 0.619, 24.52], [8.346, 9.39, 20.812], [9.72, 8.444, 16.772], [9.87, 1.324, 18.834], [6.449, 2.87, 17.012], [1.294, 9.424, 20.792], [4.786, 6.911, 20.572], [10.002, 2.774, 20.416], [10.049, 5.551, 22.712], [1.297, 4.432, 22.997], [3.052, 0.295, 22.709], [3.05, 5.543, 22.702], [6.334, 1.578, 15.626], [10.052, 0.3, 22.701], [3.817, 7.666, 16.505], [8.413, 5.487, 19.182], [6.551, 7.019, 24.094], [1.299, 0.617, 24.522], [1.207, 7.974, 17.004], [4.777, 0.082, 19.089], [1.297, 3.059, 24.471], [10.07, 3.943, 18.733], [2.891, 9.067, 18.684], [4.796, 3.061, 24.475], [6.539, 2.754, 20.405], [3.049, 3.017, 22.515], [6.785, 4.007, 18.847], [2.99, 2.73, 20.364], [8.298, 5.871, 24.528], [1.356, 6.869, 20.8], [1.314, 4.062, 20.869], [6.708, 6.579, 18.829], [8.291, 3.468, 16.592], [10.05, 8.274, 22.515], [6.55, 8.272, 22.511], [6.568, 7.934, 20.407], [10.051, 7.021, 24.1], [4.8, 5.87, 24.517], [6.47, 9.386, 19.02], [10.052, 3.024, 22.514], [8.385, 4.193, 20.843], [3.051, 7.016, 24.09], [3.05, 8.268, 22.506], [10.052, 1.767, 24.095], [6.552, 0.3, 22.704], [6.551, 1.765, 24.099], [1.184, 0.184, 19.1], [4.627, 9.437, 20.814], [8.302, 0.618, 24.521], [1.3, 9.682, 22.993], [3.051, 1.766, 24.099], [10.142, 7.914, 20.443], [2.716, 3.857, 18.619], [8.3, 8.313, 24.467], [3.017, 7.919, 20.492], [4.8, 8.311, 24.464], [8.302, 3.059, 24.469], [4.8, 4.428, 22.996], [6.551, 5.547, 22.705], [8.301, 4.434, 22.999], [2.139, 9.858, 14.814], [3.005, 1.151, 18.857], [10.032, 9.239, 18.793], [1.303, 8.311, 24.466], [4.802, 9.682, 22.993], [1.221, 1.592, 20.549], [8.226, 0.024, 19.108], [1.303, 5.87, 24.523], [8.185, 1.608, 20.574], [6.546, 3.021, 22.518], [8.332, 6.864, 20.704], [4.671, 10.381, 16.986], [1.26, 5.368, 19.341], [10.209, 2.541, 17.072], [8.819, 6.703, 16.695], [3.23, 8.245, 14.847], [10.458, 6.89, 12.606], [2.915, 6.55, 18.718], [0.99, 0.824, 17.048], [10.133, 6.509, 18.982], [4.713, 4.11, 20.733], [8.836, 5.16, 15.38], [4.948, 5.44, 19.045], [0.494, 1.066, 13.751], [2.318, 4.563, 13.914], [6.459, 10.054, 15.837], [2.918, 0.687, 16.268], [2.195, 5.124, 16.423], [3.021, 2.685, 16.093], [4.841, 1.619, 20.477]]}, "structure_after_r2SCAN": {"cell_angstrom": [10.5, 10.5, 30.0], "elements": "O O Si O Si Si Si O O O O Si O O O O O O O Si O Si O Si O Si Si O O Si O Si O O O O O Si O O Si O Si Si O O Si O O O O Si Si O O O Si O Si O O O O O O O O Si O Si Si O Hf O O Hf O Hf O O Hf O Hf O O O O O Hf Hf O O Hf O O O O Hf O O Hf O O O O O O O Hf Hf O O O O Hf O Hf O Hf Hf O O Hf Hf Hf O O Hf O O Hf O Hf O O O O Hf O Hf O O O O O Mg In O Mg In O O O O In In O O In In O O O", "tags": "0111000110110110100101010110110110111100010001011111101100011000100111012211111112222121122112112121121111221221212222211222112122222111221121211111111111111111111", "positions_angstrom": [[1.367, 3.552, 9.503], [0.382, 5.673, 11.006], [6.99, 4.722, 9.968], [4.22, 4.121, 17.043], [2.68, 0.043, 7.708], [1.785, 3.06, 8.007], [7.221, 2.867, 6.392], [5.702, 7.209, 12.763], [8.998, 10.022, 11.344], [1.906, 1.447, 7.94], [6.647, 9.344, 12.094], [4.343, 8.053, 12.66], [5.672, 4.278, 9.095], [9.728, 9.203, 14.769], [3.14, 6.929, 13.144], [3.459, 10.0, 9.054], [5.898, 1.334, 18.37], [0.466, 3.497, 7.082], [2.461, 7.602, 9.034], [0.061, 1.921, 12.375], [6.526, 1.433, 5.991], [0.428, 9.918, 14.034], [8.234, 2.994, 7.744], [7.442, 10.179, 10.994], [9.153, 5.465, 7.014], [3.2, 5.266, 12.934], [7.589, 2.508, 11.694], [6.089, 9.77, 7.225], [6.925, 1.177, 11.122], [7.068, 8.082, 13.086], [8.081, 5.749, 9.333], [0.065, 9.942, 11.153], [0.805, 3.303, 12.089], [5.876, 3.805, 6.605], [7.644, 9.884, 16.918], [0.568, 9.086, 12.51], [6.345, 5.321, 11.314], [1.318, 4.35, 10.937], [10.291, 7.312, 8.327], [7.688, 7.738, 7.802], [4.943, 3.433, 7.916], [6.565, 3.163, 12.73], [8.811, 6.591, 8.135], [9.366, 3.856, 6.862], [3.839, 0.305, 6.56], [3.832, 8.479, 11.189], [5.399, 0.698, 6.957], [2.815, 4.825, 11.42], [7.17, 5.39, 13.915], [4.645, 4.746, 13.334], [4.328, 9.13, 13.843], [0.887, 4.847, 14.978], [6.193, 4.75, 12.835], [5.242, 8.067, 9.015], [7.894, 3.468, 10.438], [-0.293, 3.732, 15.256], [3.756, 8.474, 9.586], [8.5, 3.417, 5.472], [6.584, 8.789, 8.392], [7.101, 8.544, 14.632], [-0.037, 6.088, 14.43], [1.533, 9.385, 7.412], [3.312, 3.668, 7.705], [7.314, 9.8, 9.441], [8.374, 7.429, 12.446], [0.505, 9.265, 9.804], [5.182, 1.82, 8.147], [2.024, 7.578, 17.472], [8.985, 2.196, 12.429], [2.607, 3.808, 16.957], [1.046, 8.33, 8.59], [0.613, 0.946, 11.188], [7.668, 9.558, 22.852], [4.17, 0.493, 24.38], [7.738, 9.269, 20.67], [9.091, 8.418, 16.533], [9.288, 1.184, 18.704], [5.902, 2.745, 16.857], [0.652, 9.3, 20.647], [4.156, 6.786, 20.451], [9.401, 2.642, 20.27], [9.415, 5.426, 22.571], [0.663, 4.307, 22.856], [2.418, 0.17, 22.568], [2.416, 5.417, 22.562], [5.675, 1.464, 15.476], [9.418, 0.175, 22.56], [3.223, 7.398, 16.467], [7.786, 5.376, 19.069], [5.917, 6.893, 23.953], [0.665, 0.492, 24.381], [0.556, 7.823, 16.865], [4.213, -0.054, 18.943], [0.663, 2.934, 24.33], [9.478, 3.793, 18.57], [2.221, 8.909, 18.533], [4.162, 2.935, 24.334], [5.935, 2.637, 20.258], [2.415, 2.891, 22.374], [6.231, 3.877, 18.679], [2.388, 2.566, 20.243], [7.664, 5.746, 24.387], [0.725, 6.752, 20.712], [0.682, 3.92, 20.737], [6.07, 6.457, 18.698], [7.77, 3.27, 16.38], [9.416, 8.148, 22.374], [5.916, 8.147, 22.37], [5.936, 7.816, 20.275], [9.417, 6.896, 23.959], [4.166, 5.744, 24.376], [5.887, 9.257, 18.88], [9.418, 2.899, 22.373], [7.768, 4.063, 20.702], [2.417, 6.89, 23.949], [2.416, 8.143, 22.365], [9.418, 1.642, 23.954], [5.918, 0.174, 22.563], [5.917, 1.64, 23.958], [0.568, 0.024, 18.954], [4.005, 9.311, 20.658], [7.668, 0.492, 24.38], [0.666, 9.557, 22.852], [2.417, 1.64, 23.958], [9.507, 7.79, 20.309], [2.147, 3.698, 18.526], [7.666, 8.187, 24.326], [2.376, 7.788, 20.359], [4.166, 8.185, 24.324], [7.668, 2.934, 24.328], [4.166, 4.302, 22.855], [5.917, 5.422, 22.564], [7.667, 4.309, 22.858], [1.831, 9.727, 14.774], [2.412, 0.991, 18.672], [9.394, 9.095, 18.614], [0.669, 8.186, 24.325], [4.168, 9.556, 22.852], [0.628, 1.451, 20.391], [7.63, -0.095, 18.955], [0.669, 5.745, 24.382], [7.568, 1.483, 20.414], [5.912, 2.895, 22.377], [7.683, 6.746, 20.58], [4.124, 10.157, 16.853], [0.632, 5.229, 19.245], [9.682, 2.4, 16.909], [8.285, 6.623, 16.621], [2.961, 8.19, 14.836], [10.247, 6.852, 12.52], [2.252, 6.403, 18.638], [0.387, 0.657, 16.884], [9.521, 6.339, 18.922], [4.114, 3.984, 20.586], [8.467, 5.047, 15.372], [4.311, 5.329, 18.913], [0.321, 1.02, 13.719], [2.09, 4.664, 13.925], [5.864, 9.928, 15.572], [2.394, 0.608, 16.267], [1.64, 5.026, 16.41], [2.368, 2.592, 15.97], [4.232, 1.488, 20.33]]}, "run_times": ["melt and quench of 2 cells with the learned potential PET-MAD, 64 runs (163 atoms): 2,043 to 5,865 s each on 4 vCPUs (AMD EPYC, Intel Xeon).", "r²SCAN relaxation, 128 runs (163 atoms): 87 to 713 s each on 16 vCPUs (AMD EPYC, Intel Xeon).", "HSE06 single point, 4 runs (163 atoms): 634 to 851 s each on 16 vCPUs (AMD EPYC, Intel Xeon)."]}